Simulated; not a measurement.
{"formula": "Sc5MgSb6", "space_group": "C2/m", "property": "relaxed structure and formation energy", "method": {"name": "r²SCAN+rVV10", "program": "dft"}, "notes": ["A learned potential took the relaxation's first steps, and DFT finished it. No distortion of lower symmetry was looked for, except any that an order of spins or orbitals brings, so the crystal may be unstable against one.", "The values with spin–orbit coupling rest on a further run, with no atom moved. All the others leave it out.", "The hull is built from a list of measured and predicted phases of these elements, in the same method. Most of those were relaxed by a learned potential and then loosely by DFT, which in a few left the potential's cell as it was.", "In our tests the cohesive energies of 22 transition metals missed by 0.4 eV per atom on average, and a compound carries its elements' errors in proportion.", "The states at the Fermi level are averaged over about 0.1 eV.", "A label such as Sc1 counts that element's sites, in the structure's order.", "The formation energy is relative to hcp Sc (ferromagnetic in r²SCAN+rVV10, unlike the real metal; the moments lower that metal by about 40 meV per Sc atom), hcp Mg and rhombohedral Sb.", "Our list of phases has no other structure of this formula, so none was compared."], "structure": {"cell": {"a": 7.2, "b": 12.47, "c": 7.196, "beta": 109.53}, "sites": [["Sc", "2a", 0, 0, 0], ["Sc", "4g", 0, 0.3342, 0], ["Sc", "4h", 0, 0.1671, 0.5], ["Mg", "2d", 0, 0.5, 0.5], ["Sb", "4i", 0.2474, 0, 0.7515], ["Sb", "8j", 0.248, 0.168, 0.249]], "relaxed_in": "r²SCAN+rVV10", "before_relaxation": {"source": "a calculated one from the Alexandria database", "space_group": "C2/m", "cell": {"a": 7.238, "b": 12.524, "c": 7.25, "beta": 109.46}, "sites": [["Sc", "2a", 0, 0, 0], ["Sc", "4g", 0, 0.3344, 0], ["Sc", "4h", 0, 0.1675, 0.5], ["Mg", "2d", 0, 0.5, 0.5], ["Sb", "4i", 0.2471, 0, 0.7515], ["Sb", "8j", 0.2477, 0.1681, 0.2487]]}}, "values": {"formation_energy_eV_per_atom": -0.963, "energy_above_hull_meV_per_atom": 48, "cohesive_energy_eV_per_atom": 4.27, "band_gap_eV": 0.0, "states_at_fermi_level_per_eV_per_atom": 0.21, "unenhanced_sommerfeld_coefficient_mJ_per_K2_per_mol_of_atoms": 0.49, "density_g_per_cm3": 5.34, "volume_Å3_per_atom": 25.37, "magnetic_order": "none", "formation_energy_with_spin_orbit_eV_per_atom": -0.966, "band_gap_with_spin_orbit_eV": 0.0, "states_at_fermi_level_with_spin_orbit_per_eV_per_atom": 0.21, "dimensions_of_bonding": 3, "is_polar": false, "nearest_neighbours_Å": {"Sc–Sb": 2.92, "Mg–Sb": 2.96}, "neighbours": {"Sc1": "6 Sb (2 at 2.92 and 4 at 2.94 Å) [octahedron]", "Sc2": "6 Sb (2 at 2.92, 2 at 2.93 and 2 at 2.95 Å) [octahedron]", "Sc3": "6 Sb (4 at 2.93 and 2 at 2.94 Å) [octahedron]", "Mg": "6 Sb at 2.96 Å [octahedron]", "Sb1": "5 Sc (1 at 2.92, 2 at 2.93 and 2 at 2.94 Å) and 1 Mg at 2.96 Å", "Sb2": "5 Sc at 2.92 to 2.95 Å and 1 Mg at 2.96 Å"}, "lowest_mixture_of_other_formulas": [{"formula": "ScSb", "space_group": "Fm-3m", "share_of_atoms": 0.833, "formation_energy_eV_per_atom": -1.13, "structure_is_from": "the Materials Project"}, {"formula": "Mg3Sb2", "space_group": "Ia-3", "share_of_atoms": 0.139, "formation_energy_eV_per_atom": -0.492, "structure_is_from": "the Materials Project"}, {"formula": "Sb", "share_of_atoms": 0.028}], "energy_above_that_mixture_meV_per_atom": 48}, "notes_on_the_results": {"notes": ["The Mg₃Sb₂ in the mixture lies 7 meV per atom below its usual form, which is in space group P-3m1 (COD 1539534).", "No lower state came from starting with parallel spins."], "on_the_method": {"known_error": "On compounds with a large volume per atom in our tests, it missed measured formation enthalpies by 0.06 eV per atom and volumes by 1.7% on average. Its competing phases and elements may have used any of our builds. Put on one zero, their energies agreed within 0.13 meV per atom in nine of ten, but about one magnetic run in fifty ended in another state."}}, "run_times": {"relaxation_and_ground_state": ["The learned potential PET-MAD, first guess at the structure, which DFT may not use (12 atoms): 10 s on 4 vCPUs (Intel Xeon).", "r²SCAN+rVV10 single point (12 atoms, 36 k-points, spin-polarised): 29 s on 4 vCPUs (AMD EPYC).", "r²SCAN+rVV10 single point, 4 runs (12 atoms): from 8 s (5×5×5 k-mesh, light settings) to 14 s (288 k-points) on 16 vCPUs (AMD EPYC), summing to 45 s.", "r²SCAN+rVV10 relaxation, 2 runs (12 atoms, 4 steps): 16 s (5×5×5 k-mesh) and 21 s (288 k-points) on 16 vCPUs (AMD EPYC).", "r²SCAN+rVV10 single point with band energies (12 atoms, 180 k-points, bands at 241 k-points): 20 s on 16 vCPUs (AMD EPYC).", "r²SCAN+rVV10 single point with density of states (12 atoms, 4×4×4 k-mesh, 8×8×8 k-mesh for the density of states): 11 s on 16 vCPUs (AMD EPYC).", "r²SCAN+rVV10+SOC single point with density of states (12 atoms, 4×4×4 k-mesh, 8×8×8 k-mesh for the density of states): 58 s on 16 vCPUs (AMD EPYC).", "Together these used 48 vCPU-minutes."]}}